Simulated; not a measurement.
{"material": "Al₃Sc(111) on WSi₂(110) (molybdenum disilicide structure)", "family": "metal films on silicides and a germanide", "design": {"metal": "Al3Sc(111)", "substrate": "WSi2(110)"}, "interface": "Al₃Sc(111) on WSi₂(110) (molybdenum disilicide structure)", "metal_structure": "L1₂", "model": "A clean film on a clean face, at 0 K. It is strained to a common cell with at least six of its atoms to a layer, and never to a smaller one or a multiple of that, even where the two lattices match, so it usually meets the face at many different sites. The work of adhesion is the work to part them, or twice the metal's surface energy if that is less. The contact angle follows from it by the Young–Dupré equation.", "method": "r²SCAN+rVV10 with PAW at 450 eV, in the DFT code. The learned potential PET-MAD searched for the face's reconstruction and the film's placing, and DFT relaxed the lowest that it found, with the ceramic's lower half held and the film's outer layers rigid. There is no dipole correction. Each material's crystal and surface energy, and an insulator's band edges, were calculated once beforehand, and aren't among this design's timed runs.", "check_against_measurements": {"summary": "No measurement of wetting was found for these crystals, so the values are unchecked. On insulating oxides and halides, the same method's changes were 0.73 J/m² off, against 0.84 for predicting none.", "properties": {}}, "known_limit": "The work to part is the strained film's, while the metal's surface energy is the unstrained one. The contact angle, the cap on the work of adhesion and any interface energy therefore mix the two, and may be biased where the strain changes the film's area by over 5%, as it does in this cell. The size of that bias wasn't calculated.", "warnings": ["The film is perfectly ordered, and none of its elements is let gather at a face. Its contact angle is only formal."], "work_of_adhesion_J_per_m2": 3.0, "work_to_part_J_per_m2": 3.03, "work_to_part_before_sides_relax_J_per_m2": 3.29, "work_to_part_by_PET_MAD_J_per_m2": 2.66, "given_back_as_sides_relax_J_per_m2": {"film": 0.15, "ceramic": 0.12}, "contact_angle_degrees": 0, "metal_surface_energy_J_per_m2": 1.5, "ceramic_surface_energy_mean_of_both_faces_J_per_m2": 2.69, "first_layer_above_highest_ceramic_atom_angstrom": 2.19, "first_layer_to_nearest_ceramic_atom": {"Al–W": {"least_angstrom": 2.61, "mean_angstrom": 2.78, "film_atoms": 12, "film_atoms_near_the_least": 11, "near_means_within_angstrom": 0.35}, "Al–Si": {"least_angstrom": 2.45, "mean_angstrom": 2.63, "film_atoms": 12, "film_atoms_near_the_least": 10, "near_means_within_angstrom": 0.35}, "Sc–W": {"least_angstrom": 2.69, "mean_angstrom": 3.07, "film_atoms": 4, "film_atoms_near_the_least": 1, "near_means_within_angstrom": 0.35}, "Sc–Si": {"least_angstrom": 2.66, "mean_angstrom": 2.79, "film_atoms": 4, "film_atoms_near_the_least": 3, "near_means_within_angstrom": 0.35}}, "in_the_top_angstrom_of_a_cell_of_the_bare_face": "2 Si and 1 W", "area_angstrom2": 123.7, "film_principal_strains": [0.0395, 0.032], "angle_as_laid_between_film_shortest_in_plane_bond_and_face_shortest_repeat_degrees": 19.0, "k_mesh": [3, 3, 1], "crystals": ["WSi₂ is indexed in I4/mmm, with a = 3.205 Å, c = 7.796 Å, as DFT relaxed it. It started from the Crystallography Open Database's entry 1532195, which PET-MAD relaxed first.", "Al₃Sc is indexed in Pm-3m, with a = 4.079 Å, as DFT relaxed it. It started from the Materials Project's entry mp-2121, which PET-MAD relaxed first."], "structure_relaxed_by_PET_MAD": {"cell_angstrom": [[8.969, 7.838, 0.0], [-11.297, 3.919, 0.0], [0.0, 0.0, 27.251]], "elements": ["W", "W", "W", "W", "W", "W", "W", "Si", "Si", "Si", "Si", "Si", "Si", "Si", "Si", "Si", "Si", "Si", "Si", "Si", "Si", "W", "W", "W", "W", "W", "W", "W", "Si", "Si", "Si", "Si", "Si", "Si", "Si", "Si", "Si", "Si", "Si", "Si", "Si", "Si", "W", "W", "W", "W", "W", "W", "W", "Si", "Si", "Si", "Si", "Si", "Si", "Si", "Si", "Si", "Si", "Si", "Si", "Si", "Si", "W", "W", "W", "W", "W", "W", "W", "Si", "Si", "Si", "Si", "Si", "Si", "Si", "Si", "Si", "Si", "Si", "Si", "Si", "Si", "Al", "Al", "Al", "Al", "Al", "Al", "Al", "Al", "Al", "Al", "Al", "Al", "Sc", "Sc", "Sc", "Sc", "Al", "Al", "Al", "Al", "Al", "Al", "Al", "Al", "Al", "Al", "Al", "Al", "Sc", "Sc", "Sc", "Sc", "Al", "Al", "Al", "Al", "Al", "Al", "Al", "Al", "Al", "Al", "Al", "Al", "Sc", "Sc", "Sc", "Sc", "Al", "Al", "Al", "Al", "Al", "Al", "Al", "Al", "Al", "Al", "Al", "Al", "Sc", "Sc", "Sc", "Sc"], "positions_angstrom": [[-3.418, 5.877, 5.678], [-1.188, 9.796, 5.678], [1.091, 5.877, 5.678], [3.321, 9.796, 5.678], [-7.927, 5.877, 5.678], [5.6, 5.877, 5.678], [-1.139, 1.958, 5.678], [-1.136, 7.204, 5.501], [-7.875, 3.285, 5.501], [3.372, 7.204, 5.501], [-3.366, 3.285, 5.501], [-5.645, 7.204, 5.501], [7.881, 7.204, 5.501], [1.142, 3.285, 5.501], [-5.7, 4.55, 5.5], [-3.47, 8.469, 5.5], [-1.191, 4.55, 5.5], [1.039, 8.469, 5.5], [-10.209, 4.55, 5.5], [3.318, 4.55, 5.5], [5.548, 8.469, 5.5], [-6.788, 3.919, 7.82], [-4.558, 7.838, 7.82], [-2.279, 3.919, 7.82], [-0.049, 7.838, 7.82], [0.0, 0.0, 7.82], [2.23, 3.919, 7.82], [4.46, 7.838, 7.82], [-4.531, 5.231, 7.82], [-2.301, 9.15, 7.82], [-0.023, 5.231, 7.82], [2.208, 9.15, 7.82], [-9.04, 5.231, 7.82], [4.486, 5.231, 7.82], [-2.253, 1.312, 7.82], [-2.305, 6.526, 7.82], [-0.075, 10.444, 7.82], [2.204, 6.526, 7.82], [-4.535, 2.607, 7.82], [-6.814, 6.526, 7.82], [6.713, 6.526, 7.82], [-0.026, 2.607, 7.82], [-3.413, 5.855, 10.026], [-1.175, 9.792, 10.085], [1.093, 5.888, 10.084], [-5.654, 1.959, 10.089], [-7.942, 5.893, 10.056], [5.606, 5.887, 10.084], [-1.149, 1.961, 10.089], [-1.155, 7.178, 10.056], [-7.923, 3.266, 10.08], [3.35, 7.191, 10.093], [-3.406, 3.252, 10.062], [-5.679, 7.182, 10.027], [7.855, 7.187, 10.09], [1.106, 3.284, 10.077], [-5.693, 4.559, 10.027], [-3.42, 8.485, 10.045], [-1.16, 4.562, 10.082], [1.075, 8.483, 10.084], [-10.184, 4.573, 10.072], [3.352, 4.588, 10.075], [5.589, 8.484, 10.099], [-6.829, 3.969, 12.287], [-4.514, 7.754, 12.186], [-2.333, 3.92, 12.293], [-0.059, 7.813, 12.332], [-2.305, 11.757, 12.308], [2.233, 3.982, 12.302], [4.482, 7.854, 12.349], [-4.598, 5.2, 12.186], [-2.313, 9.094, 12.324], [-0.046, 5.216, 12.395], [2.189, 9.165, 12.338], [-9.066, 5.318, 12.293], [4.573, 5.204, 12.351], [-2.228, 1.258, 12.426], [-2.281, 6.456, 12.248], [-0.076, 10.437, 12.412], [2.234, 6.551, 12.398], [-4.588, 2.654, 12.336], [-6.814, 6.601, 12.249], [6.78, 6.447, 12.417], [-0.032, 2.638, 12.356], [6.498, 18.132, 14.66], [12.155, 15.925, 14.711], [2.362, 13.695, 14.67], [7.798, 11.929, 14.706], [9.367, 16.98, 14.69], [14.827, 15.086, 14.718], [5.332, 13.339, 14.472], [10.439, 11.055, 14.74], [7.132, 15.4, 14.633], [12.511, 13.041, 14.636], [2.703, 10.936, 14.69], [8.309, 9.156, 14.636], [-0.128, 12.021, 14.764], [5.52, 10.101, 14.776], [4.144, 16.183, 14.827], [9.833, 14.027, 14.822], [9.949, 9.46, 17.024], [4.327, 11.496, 17.001], [14.361, 13.444, 17.075], [8.777, 15.416, 17.069], [1.542, 12.35, 17.062], [7.164, 10.488, 17.065], [5.973, 16.389, 17.069], [11.627, 14.335, 17.049], [-0.794, 10.427, 17.021], [4.863, 8.499, 17.079], [3.797, 14.34, 17.039], [9.417, 12.346, 17.058], [12.28, 11.33, 17.013], [6.626, 13.454, 17.017], [7.648, 7.538, 17.052], [2.079, 9.448, 17.038], [0.941, 10.778, 19.396], [6.59, 8.819, 19.396], [5.426, 14.697, 19.396], [11.074, 12.738, 19.396], [-1.883, 11.758, 19.396], [3.766, 9.799, 19.396], [2.602, 15.677, 19.396], [8.25, 13.718, 19.396], [0.36, 13.718, 19.396], [6.008, 11.758, 19.396], [4.844, 17.636, 19.396], [10.492, 15.677, 19.396], [7.668, 16.657, 19.396], [13.316, 14.697, 19.396], [3.184, 12.738, 19.396], [8.832, 10.778, 19.396], [6.533, 17.963, 21.751], [12.181, 16.003, 21.751], [2.048, 14.044, 21.751], [7.696, 12.085, 21.751], [9.357, 16.983, 21.751], [15.005, 15.024, 21.751], [4.872, 13.064, 21.751], [10.521, 11.105, 21.751], [7.115, 15.024, 21.751], [12.763, 13.064, 21.751], [2.63, 11.105, 21.751], [8.278, 9.146, 21.751], [-0.194, 12.085, 21.751], [5.454, 10.125, 21.751], [4.29, 16.003, 21.751], [9.939, 14.044, 21.751]]}, "structure_relaxed_by_DFT": {"cell_angstrom": [[8.969, 7.838, 0.0], [-11.297, 3.919, 0.0], [0.0, 0.0, 27.251]], "elements": ["W", "W", "W", "W", "W", "W", "W", "Si", "Si", "Si", "Si", "Si", "Si", "Si", "Si", "Si", "Si", "Si", "Si", "Si", "Si", "W", "W", "W", "W", "W", "W", "W", "Si", "Si", "Si", "Si", "Si", "Si", "Si", "Si", "Si", "Si", "Si", "Si", "Si", "Si", "W", "W", "W", "W", "W", "W", "W", "Si", "Si", "Si", "Si", "Si", "Si", "Si", "Si", "Si", "Si", "Si", "Si", "Si", "Si", "W", "W", "W", "W", "W", "W", "W", "Si", "Si", "Si", "Si", "Si", "Si", "Si", "Si", "Si", "Si", "Si", "Si", "Si", "Si", "Al", "Al", "Al", "Al", "Al", "Al", "Al", "Al", "Al", "Al", "Al", "Al", "Sc", "Sc", "Sc", "Sc", "Al", "Al", "Al", "Al", "Al", "Al", "Al", "Al", "Al", "Al", "Al", "Al", "Sc", "Sc", "Sc", "Sc", "Al", "Al", "Al", "Al", "Al", "Al", "Al", "Al", "Al", "Al", "Al", "Al", "Sc", "Sc", "Sc", "Sc", "Al", "Al", "Al", "Al", "Al", "Al", "Al", "Al", "Al", "Al", "Al", "Al", "Sc", "Sc", "Sc", "Sc"], "positions_angstrom": [[-3.418, 5.877, 5.678], [-1.188, 9.796, 5.678], [1.091, 5.877, 5.678], [3.321, 9.796, 5.678], [-7.927, 5.877, 5.678], [5.6, 5.877, 5.678], [-1.139, 1.958, 5.678], [-1.136, 7.204, 5.501], [-7.875, 3.285, 5.501], [3.372, 7.204, 5.501], [-3.366, 3.285, 5.501], [-5.645, 7.204, 5.501], [7.881, 7.204, 5.501], [1.142, 3.285, 5.501], [-5.7, 4.55, 5.5], [-3.47, 8.469, 5.5], [-1.191, 4.55, 5.5], [1.039, 8.469, 5.5], [-10.209, 4.55, 5.5], [3.318, 4.55, 5.5], [5.548, 8.469, 5.5], [-6.788, 3.919, 7.82], [-4.558, 7.838, 7.82], [-2.279, 3.919, 7.82], [-0.049, 7.838, 7.82], [0.0, 0.0, 7.82], [2.23, 3.919, 7.82], [4.46, 7.838, 7.82], [-4.531, 5.231, 7.82], [-2.301, 9.15, 7.82], [-0.023, 5.231, 7.82], [2.208, 9.15, 7.82], [-9.04, 5.231, 7.82], [4.486, 5.231, 7.82], [-2.253, 1.312, 7.82], [-2.305, 6.526, 7.82], [-0.075, 10.444, 7.82], [2.204, 6.526, 7.82], [-4.535, 2.607, 7.82], [-6.814, 6.526, 7.82], [6.713, 6.526, 7.82], [-0.026, 2.607, 7.82], [-3.419, 5.865, 10.039], [-1.171, 9.795, 10.087], [1.084, 5.891, 10.081], [-5.649, 1.961, 10.104], [-7.949, 5.897, 10.074], [5.605, 5.89, 10.083], [-1.151, 1.962, 10.099], [-1.162, 7.184, 10.081], [-7.927, 3.27, 10.109], [3.342, 7.194, 10.114], [-3.411, 3.25, 10.096], [-5.696, 7.185, 10.04], [7.854, 7.19, 10.104], [1.094, 3.285, 10.092], [-5.692, 4.567, 10.045], [-3.418, 8.501, 10.047], [-1.16, 4.573, 10.108], [1.077, 8.49, 10.102], [-10.177, 4.577, 10.108], [3.35, 4.599, 10.088], [5.59, 8.493, 10.129], [-6.836, 3.979, 12.283], [-4.532, 7.779, 12.167], [-2.342, 3.927, 12.291], [-0.057, 7.809, 12.321], [-2.297, 11.761, 12.295], [2.224, 4.001, 12.292], [4.482, 7.859, 12.352], [-4.618, 5.221, 12.216], [-2.318, 9.099, 12.36], [-0.071, 5.224, 12.449], [2.187, 9.167, 12.369], [-9.066, 5.337, 12.364], [4.576, 5.203, 12.368], [-2.225, 1.264, 12.469], [-2.289, 6.477, 12.285], [-0.078, 10.437, 12.472], [2.218, 6.557, 12.419], [-4.605, 2.669, 12.396], [-6.827, 6.628, 12.302], [6.786, 6.45, 12.424], [-0.023, 2.649, 12.385], [6.495, 18.131, 14.641], [12.148, 15.921, 14.676], [2.406, 13.629, 14.617], [7.841, 11.918, 14.682], [9.409, 16.947, 14.666], [14.856, 15.114, 14.691], [5.4, 13.295, 14.421], [10.456, 10.974, 14.705], [7.168, 15.379, 14.6], [12.494, 13.027, 14.588], [2.705, 10.858, 14.647], [8.326, 9.132, 14.614], [-0.101, 11.961, 14.732], [5.539, 10.08, 14.745], [4.152, 16.173, 14.779], [9.846, 13.994, 14.798], [9.986, 9.425, 16.999], [4.335, 11.459, 16.984], [14.387, 13.425, 17.056], [8.794, 15.396, 17.038], [1.54, 12.331, 17.036], [7.16, 10.479, 17.034], [5.958, 16.374, 17.041], [11.636, 14.336, 17.027], [-0.779, 10.408, 16.999], [4.872, 8.494, 17.051], [3.807, 14.35, 17.027], [9.418, 12.34, 17.038], [12.285, 11.33, 16.956], [6.629, 13.448, 16.977], [7.643, 7.526, 17.003], [2.092, 9.433, 17.003], [0.946, 10.768, 19.366], [6.594, 8.809, 19.366], [5.431, 14.687, 19.366], [11.079, 12.728, 19.366], [-1.878, 11.748, 19.366], [3.77, 9.788, 19.366], [2.606, 15.667, 19.366], [8.255, 13.707, 19.366], [0.364, 13.707, 19.366], [6.012, 11.748, 19.366], [4.849, 17.626, 19.366], [10.497, 15.667, 19.366], [7.673, 16.646, 19.366], [13.321, 14.687, 19.366], [3.188, 12.728, 19.366], [8.837, 10.768, 19.366], [6.538, 17.953, 21.721], [12.186, 15.993, 21.721], [2.053, 14.034, 21.721], [7.701, 12.074, 21.721], [9.362, 16.973, 21.721], [15.01, 15.014, 21.721], [4.877, 13.054, 21.721], [10.525, 11.095, 21.721], [7.119, 15.014, 21.721], [12.768, 13.054, 21.721], [2.635, 11.095, 21.721], [8.283, 9.135, 21.721], [-0.189, 12.074, 21.721], [5.459, 10.115, 21.721], [4.295, 15.993, 21.721], [9.944, 14.034, 21.721]]}, "work_of_adhesion_is_capped": "The calculated work to part is larger than the metal's own work of cohesion, so the work of adhesion is the latter. The work to part is the interface's, and a margin of under about 0.1 J/m² doesn't settle which would break first.", "run_times": ["search of a film's placings with PET-MAD (148 atoms): 111 s on 16 vCPUs (AMD EPYC).", "r²SCAN+rVV10 relaxation of a slab, 5 runs (64 to 148 atoms): 39 to 464 s each on 16 vCPUs (AMD EPYC)."]}